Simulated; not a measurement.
{"formula": "Ag2Nb4O11", "space_group": "Cc", "property": "surface energy and band edges", "of": {"face": "(1 0 -1)", "terminations": ["2 O, with Nb2O at 0.72 Å beneath it as cut", "O, with Ag at 0.37 Å beneath it as cut"]}, "method": {"name": "r²SCAN on a slab", "program": "dft"}, "notes": ["The cut breaks 11.3 Nb–O (1.97 to 2.05 Å) and 9.0 Ag–O (2.47 to 2.72 Å) bonds per nm², for the two new faces together.", "The slab's two sides differ, so its energy and stress are their means, and any pair of numbers is in the order of the terminations.", "The slab is bare and stoichiometric. A learned potential (PET-OMat) chose its cut.", "The remaining notes are on the crystal's structure and ground state.", "r²SCAN puts Cu's and Ag's filled d levels too high, so such a compound's gap is typically 0.8 to 1.5 eV too narrow, and can close."], "caution": "Some of these results are doubtful; see the notes after them.", "values": {"mean_surface_energy_J_per_m2": null, "ionisation_energy_eV": null, "electron_affinity_eV": null}, "structure": {"cell": {"a": 11.048, "b": 6.106, "c": 12.822, "beta": 105.65}, "sites": [["Ag", "4a", 0, 0.2367, 0], ["Ag", "4a", 0.1588, 0.261, 0.4807], ["Nb", "4a", 0.0746, 0.3765, 0.7466], ["Nb", "4a", 0.2464, 0.0732, 0.2343], ["Nb", "4a", 0.3349, 0.2384, 0.9938], ["Nb", "4a", 0.3915, 0.4244, 0.7357], ["O", "4a", -0.0094, 0.3656, 0.5728], ["O", "4a", 0.0692, 0.019, 0.7362], ["O", "4a", 0.1474, 0.3645, 0.8943], ["O", "4a", 0.1831, 0.3617, 0.231], ["O", "4a", 0.2315, 0.087, 0.0744], ["O", "4a", 0.2259, 0.2558, 0.7044], ["O", "4a", 0.3022, 0.0071, 0.3871], ["O", "4a", 0.3385, 0.4896, 0.5774], ["O", "4a", 0.4087, 0.2452, 0.2587], ["O", "4a", 0.3999, 0.4142, 0.8885], ["O", "4a", 0.4534, 0.1353, 0.7358]], "relaxed_in": "r²SCAN", "starting_structure": "a measured one from the Crystallography Open Database", "slab": {"atoms": 170, "thickness_A": 23.5, "surface_cell": {"a": 6.11, "b": 14.49, "gamma": 90.0}}}, "ground_state": {"method": "r²SCAN", "program": "dft", "energy_above_hull_meV_per_atom": 4, "magnetic_order": "none"}, "notes_on_the_results": {"notes": ["As cut, the slab has an electric field inside, from a polar cut or from charge that passes between its sides, and it wasn't relaxed. Another termination of this face needn't have one. Such a field tilts a slab's levels, and makes its energy depend on its thickness. So its figures are unreliable, and none is given as a value."], "on_the_method": {"known_error": "None applies, since it gives no value."}}, "run_times": {"this_property": ["The learned potential PET-OMat, first guess at the structure, which DFT may not use (34 atoms): 19 s on 4 vCPUs (AMD EPYC).", "The learned potential PET-OMat, screening and relaxations of candidate slabs, 7 runs: from 2.5 min (at most 128 atoms, 1 face) to 13 min (at most 128 atoms, 12 faces) on 16 vCPUs (AMD EPYC), summing to 34 min.", "r²SCAN single point, 29 runs: from 17 s (34 atoms, 40 k-points) to 14 min (170 atoms, 36 k-points, cell with vacuum) on 16 vCPUs (AMD EPYC), summing to 98 min.", "r²SCAN single point with band energies (34 atoms, 24 k-points, bands at 1 k-point): 27 s on 4 vCPUs (AMD EPYC).", "HSE06 single point with band energies (34 atoms, 24 k-points, bands at 3 k-points): 69 s on 16 vCPUs (AMD EPYC).", "Together these used 35 vCPU-hours.", "These runs were for 11 cuts of its faces together."]}}